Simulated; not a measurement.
{"formula": "Sr3LaMnCrO8", "space_group": "Amm2", "property": "refractive index and optical absorption", "method": {"name": "r²SCAN+U by independent particles, moved to HSE06's gap, without excitons, local fields, phonons or spin–orbit coupling", "program": "dft", "known_error": "We have no test on magnets, and in our tests on 54 other crystals with direct gaps over 1.2 eV, it missed the refractive index measured below the gap by 3% on average."}, "notes": ["In a magnet one shift for all transitions is crude, and those within an ion's own shell, which colour many such crystals, are missing. r²SCAN+U misplaces the f levels of La, so the transitions from or to them are unreliable.", "The onsets share the error of HSE06's gap. In our tests on 44 magnetic insulators of 3d metals, HSE06 missed the measured gap, mostly an edge of absorption, by 0.7 eV on average, and was usually too wide.", "Coordinates of k are in the reciprocal axes of the conventional cell.", "The remaining notes are on the crystal's structure and ground state.", "In our tests on oxides, the gap in r²SCAN with a U missed measured ones by 0.5 eV on average, and was about as often too wide as too narrow.", "r²SCAN+U can choose the wrong magnetic order, or give one to a crystal that really has none."], "values": {"refractive_index_at_long_wavelengths": 2.09, "electronic_permittivity": 4.39, "refractive_index_at_589_nm": 2.16, "refractive_index_at_589_nm_by_polarisation": {"along a": 2.15, "along b": 2.15, "along c": 2.18}, "birefringence_at_long_wavelengths": 0.031, "birefringence_at_589_nm": 0.028, "abbe_number": 23, "onset_of_direct_absorption_at_1_per_μm_eV": 3.99, "onset_above_band_gap_eV": 1.29, "onset_of_direct_absorption_at_10_per_μm_eV": 4.21, "direct_absorption_at_589_nm_per_μm": 0, "efficiency_of_an_ideal_solar_cell_0.5_μm_thick_by_direct_absorption_percent": 0.0}, "structure": {"cell": {"a": 5.405, "b": 5.415, "c": 12.484}, "sites": [["Sr", "2a", 0, 0, 0], ["Sr", "2a", 0, 0, 0.2856], ["Sr", "2b", 0.5, 0, 0.4975], ["La", "2b", 0.5, 0, 0.7831], ["Mn", "2a", 0, 0, 0.6396], ["Cr", "2b", 0.5, 0, 0.1398], ["O", "2a", 0, 0, 0.4859], ["O", "2a", 0, 0, 0.8005], ["O", "2b", 0.5, 0, 0.3014], ["O", "2b", 0.5, 0, 0.9735], ["O", "8f", 0.2476, 0.2423, 0.6437]], "relaxed_in": "r²SCAN+U (U = 1.7 eV on Mn and 1 eV on Cr)", "starting_structure": "a calculated one from the Materials Project"}, "ground_state": {"method": "r²SCAN+U", "program": "dft", "energy_above_hull_meV_per_atom": 0, "magnetic_order": "ferrimagnetic"}, "notes_on_the_results": {"notes": ["Every transition is moved up by 1.43 eV, which makes the least direct gap 3.60 eV, as in HSE06. The band gap in HSE06 is 2.70 eV, and without a phonon or the flip of a spin nothing is absorbed between the two.", "The transition across r²SCAN+U's least direct gap, at the zone-boundary point k = (0, 0, 1), is weak: its Kane energy 2|p|²/m is 0.01 eV, as a mean over polarisations (0.02 along a, 0.03 along b and 0.00 along c). That is summed over the 2 transitions within about 0.03 eV of the lowest. The first transition at that point whose mean Kane energy is 1 eV or more lies 0.48 eV higher.", "Direct absorption that is under 1 per μm, but can still matter in a thick piece, begins at the least direct gap of 3.60 eV.", "Some polarisation reaches 1 per μm at 3.96 eV, and at 4.12 eV all of them do, a spread of 0.16 eV. By axis, it is first reached at 3.96 eV along a, 3.97 eV along b and 4.12 eV along c.", "Up to 11 eV, the mean ε₂, smoothed, has peaks of 3.7 at 4.4 eV, 3.2 at 5.8 eV, 5.5 at 7.5 eV and 5.1 at 8.4 eV.", "Sunlight (AM1.5G) offers 4.0 mA/cm² above the band gap of 2.70 eV, of which a film 500 nm thick on a mirror, with no reflection at its front, absorbs 0.0 by direct transitions. With only the radiative loss of a perfect absorber with that gap, a film's efficiency would be 0.0%."]}, "run_times": {"this_property": ["HSE06 single point with band energies (14 atoms, 36 k-points, bands at 3 k-points, spin-polarised): 30 s on 16 vCPUs (AMD EPYC).", "r²SCAN+U single point with independent-particle optics, 2 runs (14 atoms, 200 k-points, spin-polarised): 35 s (1 k-point for the optics, 58 empty bands) and 5.4 min (78 empty bands) on 16 vCPUs (AMD EPYC).", "Together these used 1.7 vCPU-hours."]}}